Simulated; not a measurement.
{"fragment": "H", "formula": "H", "covered_by": "Si*, 12 in the cell, or 9.6 a nm²", "face": "tetragonal WSi₂(112)", "about": "Part of a network of reactions for the thermal atomic layer deposition of WSi2 on itself. The slab was cut from the crystal at rev-vdW-DF2's lattice (a = 3.226, c = 7.858 Å), and is 8.4 Å thick, with its lowest 57% of atoms held and Si outermost. In rev-vdW-DF2 it had the lowest surface energy of 19 endings of 9 low-index faces that aren't polar, each in its smallest cell, at chemical potentials midway between those of the film's equilibria with its two neighbouring solids. In rev-vdW-DF2's tests of this slab with Cl, CO and an adatom, a finer k-mesh than the energies' moved an energy of adsorption by up to 0.005 eV (0.3%), a wider cell (where the site was the same) by 0.04 eV (2.4%), and more held layers by 0.09 eV (5.5%), where the percentages are of those energies' mean size. Its outer atoms shift off their symmetric places, in patterns that lie within 0.02 eV a cell of one another. The film is taken to be this form of the crystal, though it may grow in another, or be amorphous.", "method": "Plane-wave PAW DFT in our DFT code. rev-vdW-DF2 made the structures and vibrations, from starts that learned potentials proposed, and r²SCAN+rVV10, optB88-vdW and RPBE are single points on those structures. optB88-vdW is close kin to rev-vdW-DF2, so their agreement shows little. RPBE has no dispersion, so it binds large fragments too weakly, to the slab and to each other. A star marks what is adsorbed. Energies are electronic, with no zero-point energy unless they say so. PET-MAD ran with D3 dispersion. The slab is W24Si60, with its lowest 48 atoms held, in a cell of 1.24 nm² by 25 Å, with a dipole correction. Its k-mesh is 2×2 shifted for structures and 3×3 for energies, which are extrapolated from a Gaussian smearing of 0.2 eV. Each energy had a search for lower electronic states. rev-vdW-DF2's also tested for a magnet, and the other methods have spin only where it found one. In a bond or a structure the slab's atoms are marked (s) and the layer's (l), and z is from the slab's highest atom under the layer alone. Atoms count as bonded within 1.22 times the sum of their covalent radii plus 0.1 Å, and hollows of different stacking aren't told apart. Wavenumbers are with the slab held still, so by the reduced mass the stretch of a bond to one of its atoms is too low, by up to about half where that atom is much the lighter. The layer is held still too, so the stretch of a heavy atom's bond to one of its light atoms can be several times too low. The layer serves as the surface. Its atoms stay near their places in the lowest arrangement found in which all touch the slab, and none of the slab's moves by over about 1.8 Å. Each energy is taken against that layer alone. Whatever the equation names is added to the whole layer. Whether such a layer would form, or last at a process's temperature, isn't tested here.", "the_layer_alone_in_rev-vdW-DF2": {"copies_by_their_bonds": {"Si to 1 Si": 4, "Si to 2 Si and 1 W": 3, "Si to 2 Si": 2, "Si to 3 Si and 1 W": 2, "Si to 1 Si and 1 W": 1}, "contacts_of_bonding_length_between_copies": {"Si–Si": 17}, "it_rebuilds_the_face": "It moves atoms of the slab by up to about 0.8 Å."}, "known_errors": ["Against 9 binding energies of H, O and small molecules on Ru, Rh and Ir, derived from measurements, the mean absolute error was 0.33 eV (29% of the mean size) in rev-vdW-DF2, 0.49 (43%) in r²SCAN+rVV10, 0.33 (29%) in optB88-vdW and 0.29 (25%) in RPBE. In rev-vdW-DF2, all of them were too strong. RPBE's error is mostly that of NH₃ and two alkanes, which it binds too weakly or not at all. In rev-vdW-DF2, 7 differences between them of over 0.2 eV (0.61 on average) were 25% off, and 100% had the right sign. So rev-vdW-DF2 missed our pass mark (0.2 eV and 25%, with differences under 50% off and 85% right in sign). Trends between faces are barely tested. No measured case had a halogen, a precursor or a large ligand, or was on Mo or a compound.", "That check is of clean faces. Among spectators only two values were checked, water's binding among O on Ru and CO's barrier to burning among O on Rh (with 0.44 of a layer, against the measured 0.5), and the mean absolute error was 0.18 eV (20% of the mean size) in rev-vdW-DF2, 0.33 (37%) in r²SCAN+rVV10, 0.18 (21%) in optB88-vdW and 0.27 (30%) in RPBE. These are too few for a pass.", "A lower arrangement may exist. A fragment that is no step's reactant has seldom had such a start.", "Of 161 random states and tops on covered faces, a search twice as long from another seed found one lower by over 0.1 eV for 29 (18%), by 1.12 eV at most, and only a higher one for 25. It found one for 1 of the 2 that had none.", "In 14 random cases with no spin in the narrower cells, VASP's r²SCAN+rVV10 gave the saddles' heights over their two ends within 0.008 eV of this program's on average (1.0% of their mean size), and 0.04 eV at worst."], "search": "The learned potential PET-MAD relaxed 32 starts. Another learned potential relaxed the lowest again, with more starts. DFT relaxed 4 of the proposed structures.", "reaction": "0.5 H2(g) → H*", "its_energy_eV": {"covered": {"rev-vdW-DF2": -0.42, "r²SCAN+rVV10": -0.64, "optB88-vdW": -0.36, "RPBE": -0.4, "range": "0.28 eV, 62% of their mean size (0.28 eV without RPBE)", "signs": "agree"}, "clean": {"rev-vdW-DF2": -0.57, "r²SCAN+rVV10": -0.68, "optB88-vdW": -0.58, "RPBE": -0.52}}, "rise_from_the_clean_face_eV": {"rev-vdW-DF2": 0.16, "r²SCAN+rVV10": 0.05, "optB88-vdW": 0.22, "RPBE": 0.12, "range": "0.17 eV, 124% of their mean size (0.17 eV without RPBE)", "signs": "agree"}, "in_rev-vdW-DF2": {"bonded": "H to 1 Si", "bonded_on_the_clean_face": "H to 1 Si", "bonds_to_the_slab_Å": {"H1–Si(l)": [1.5]}, "bader_charge_e": -0.62, "work_function_eV": {"the_layer_alone": 4.85, "with_it": 4.59}, "wavenumbers_cm-1": "471 510 2079", "structure_Å": "H1 0.00 0.00 3.37; Si(l) 0.25 -0.60 2.02"}, "doubts": ["Some of these results are doubtful; see the notes after them."], "notes_on_the_results": {"doubts": ["H* moves distant atoms of the slab or the layer by up to 0.43 Å, so its energy may include a change of the face itself."]}, "run_times": ["a search for a fragment's layers with the learned potential PET-MAD (113 atoms): 3,032 s on 16 vCPUs (AMD EPYC).", "anneals by molecular dynamics, and relaxations with a learned potential, and not DFT (96 atoms): 96 s on one shared H100.", "relaxations with a learned potential, and not DFT, 2 runs (96 to 97 atoms): 2 to 8 s each on one shared H100.", "rev-vdW-DF2 relaxation of a slab in our DFT code, 9 runs (96 to 97 atoms): 89 to 306 s each on 16 vCPUs (AMD EPYC, Intel Xeon).", "rev-vdW-DF2 single point on a slab in our DFT code, with a search for lower electronic states, 3 runs (96 to 97 atoms): 35 to 450 s each on 16 vCPUs (AMD EPYC, Intel Xeon).", "a search for a fragment's poses with the learned potential PET-MAD (97 atoms): 139 s on 16 vCPUs (AMD EPYC).", "r²SCAN+rVV10 single point on a slab in our DFT code, with a search for lower electronic states, 2 runs (96 to 97 atoms): 117 to 146 s each on 16 vCPUs (AMD EPYC).", "optB88-vdW single point on a slab in our DFT code, with a search for lower electronic states, 2 runs (96 to 97 atoms): 46 to 122 s each on 16 vCPUs (AMD EPYC, Intel Xeon).", "RPBE single point on a slab in our DFT code, with a search for lower electronic states, 2 runs (96 to 97 atoms): 28 to 98 s each on 16 vCPUs (AMD EPYC, Intel Xeon).", "rev-vdW-DF2 force constants of an adsorbate by finite differences in our DFT code (97 atoms): 81 s on 16 vCPUs (AMD EPYC)."]}